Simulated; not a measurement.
{"formula": "HfZr2Ni4Sb4", "space_group": "I-42m", "property": "orbital make-up of the electronic states", "method": {"name": "r²SCAN, with Löwdin's projections of the states", "program": "our DFT code", "known_error": "In our tests on 61 crystals, our DFT code and VASP agreed within 0.05 eV on a centre and 1 point on a share nine times in ten, but another choice of orbitals often changes a share by 10 to 60% of itself, and typically moves a centre by 0.1 eV, or by 0.3 for an early metal's d and 0.7 for a metal's p."}, "notes": ["Our DFT code projects the states on free atoms' orbitals, made orthogonal by Löwdin's method, and our own script averages over energy, so counts and shares are approximate.", "A shell's centre is the mean energy of the middle 80% of its filled states, over all its element's atoms, and its marks are the means around their 10% and 90% points. Its count includes its share of the bonds, so a formally empty shell has one too.", "Energies are from the valence-band top, and states are counted down to −12 eV, or −17 for Hf 5d, Zr 4d, Sb 5s and Sb 5p. A shell may have gaps between its marks, so its centre is a mean and needn't be a level. Weight in a distant band can pull a mark far out, and the centre too.", "The shares of the highest filled and the lowest empty state are means over any states that are degenerate with them. Those within 0.3 eV can differ, since a flatter band nearby can outweigh that state.", "The rest of the states lies in shells that aren't named, such as most elements' outer s, or in no orbital, as between the atoms. Most metals' empty p shells aren't projected on, so their neighbours' counts and shares take in part of that weight.", "These states are calculated without spin–orbit coupling, which would split Hf 5d and Sb 5p."], "caution": "The crystal's structure or ground state is in some doubt; see the notes after the results.", "values": {"filled_shells": {"Hf 5d": {"electrons_per_atom": 3.1, "centre_eV": -2.36, "lower_mark_eV": -6.5, "upper_mark_eV": -0.4}, "Zr 4d": {"electrons_per_atom": 3.2, "centre_eV": -2.35, "lower_mark_eV": -6.1, "upper_mark_eV": -0.4}, "Ni 3d": {"electrons_per_atom": 8.9, "centre_eV": -1.91, "lower_mark_eV": -3.2, "upper_mark_eV": -0.9}, "Sb 5s": {"electrons_per_atom": 1.5, "centre_eV": -9.75, "lower_mark_eV": -10.5, "upper_mark_eV": -6.6}, "Sb 5p": {"electrons_per_atom": 3.7, "centre_eV": -3.07, "lower_mark_eV": -5.0, "upper_mark_eV": -0.7}}, "shares_within_0.3_eV_of_the_valence_band_top_percent": {"Ni 3d": 28, "Zr 4d": 27, "Sb 5p": 24, "Hf 5d": 14, "the rest": 6}, "shares_within_0.3_eV_of_the_conduction_band_bottom_percent": {"Ni 3d": 37, "Zr 4d": 32, "Sb 5p": 17, "Hf 5d": 8, "Sb 5s": 1, "the rest": 5}, "shares_of_the_highest_filled_state_percent": {"Zr 4d": 39, "Sb 5p": 38, "Ni 3d": 14, "the rest": 8}, "shares_of_the_lowest_empty_state_percent": {"Ni 3d": 43, "Zr 4d": 31, "Sb 5p": 16, "Hf 5d": 5, "Sb 5s": 1, "the rest": 4}}, "structure": {"cell": {"a": 6.059, "c": 11.991}, "sites": [["Hf", "2a", 0, 0, 0], ["Zr", "4d", 0, 0.5, 0.25], ["Ni", "8i", 0.239, 0.239, 0.1283], ["Sb", "4c", 0, 0.5, 0], ["Sb", "4e", 0, 0, 0.2624]], "relaxed_in": "r²SCAN", "starting_structure": "a calculated one from the Open Quantum Materials Database"}, "ground_state": {"method": "r²SCAN", "program": "our DFT code", "energy_above_hull_meV_per_atom": 1, "magnetic_order": "none"}, "notes_on_the_results": {"notes": ["The remaining notes are on the crystal's structure and ground state.", "Without spin–orbit coupling, a narrow gap in r²SCAN of a compound of Sb, Te, Hg or Tl can be too wide as well as too narrow."]}, "run_times": {"this_property": ["Our DFT code, r²SCAN single point with density of states (11 atoms, 6×6×6 k-mesh, 10×10×10 k-mesh for the density of states): 33 s on 16 vCPUs (AMD EPYC)."]}}